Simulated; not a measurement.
{"formula": "Au4ICl3", "space_group": "Cmm2", "property": "spin–orbit splittings at the band edges", "method": {"name": "r²SCAN with spin–orbit coupling", "program": "dft", "known_error": "In our tests on 11 semiconductors with no atom heavier than tellurium, r²SCAN's split-off energies were typically 5% under the measured ones (in Carrier and Wei, arXiv:cond-mat/0403409), while its gaps are usually too narrow, and its spin splittings have had only one test against measurement (Sakano et al., arXiv:1205.3005)."}, "notes": ["The bands, and so the gap, were made self-consistent with spin–orbit coupling, with no atom moved.", "Coordinates of k are in the reciprocal axes of the conventional cell.", "The remaining notes are on the crystal's structure and ground state.", "In our tests on compounds of Rh, Ir, Pd, Pt or Au with oxygen or a halogen, the gap in r²SCAN+rVV10 was typically 30 to 50% narrower than HSE06's, which may itself be too wide."], "structure": {"cell": {"a": 5.943, "b": 6.04, "c": 11.675}, "sites": [["Au", "4d", 0.2513, 0, 0], ["Au", "4e", 0, 0.2511, 0.4663], ["I", "2a", 0, 0, 0.8182], ["Cl", "2a", 0, 0, 0.315], ["Cl", "2b", 0, 0.5, 0.159], ["Cl", "2b", 0, 0.5, 0.6196]], "relaxed_in": "r²SCAN+rVV10", "starting_structure": "a calculated one from the Open Quantum Materials Database"}, "values": {"r²SCAN_gap_without_the_coupling_eV": 1.83, "r²SCAN_gap_with_the_coupling_eV": 1.76, "valence_top_at": "near k = (0, 0.02, 0)", "conduction_bottom_at": "near k = (0.02, 0, 0)", "valence_spin_splitting_meV": 12, "valence_spin_splitting_coefficient_α_eV_Å": 0.28, "conduction_spin_splitting_meV": 8, "conduction_spin_splitting_coefficient_α_eV_Å": 0.18}, "ground_state": {"method": "r²SCAN+rVV10", "program": "dft", "energy_above_hull_meV_per_atom": 28, "magnetic_order": "none"}, "notes_on_the_results": {"notes": ["Without the coupling, neither edge is a threefold level that lies clear of the other bands, so no split-off energy is given.", "Spins at the valence edge: the band's two branches lie 12 meV apart. The edge lies 0.022 Å⁻¹ from Γ, where time reversal makes them meet, and 2.8 meV higher than the band there. Near Γ they part by 2αk, with a linear coefficient α of 0.28 eV Å along [0 1 0], 0.12 along [1 0 0], and next to nothing at right angles to both. The spins circle round the point at right angles to k, in Rashba's pattern. Their component along any one axis makes up at most 85% of their squared length, with each direction of k weighted by its splitting squared. Rashba's pattern makes up 86% of the spins' squared length, with the same weights.", "Spins at the conduction edge: the band's two branches lie 7.8 meV apart. The edge lies 0.022 Å⁻¹ from Γ, where time reversal makes them meet, and 1.7 meV lower than the band there. Near Γ they part by 2αk, with a linear coefficient α of 0.18 eV Å along [1 0 0], 0.09 along [0 1 0], and next to nothing at right angles to both. The spins circle round the point at right angles to k, in Rashba's pattern. Their component along any one axis makes up at most 79% of their squared length, with each direction of k weighted by its splitting squared. Rashba's pattern makes up 91% of the spins' squared length, with the same weights."]}, "run_times": {"this_property": ["r²SCAN single point, 2 runs (8 atoms): 11 s (50 k-points) and 40 s (216 k-points) on 4 vCPUs (Intel Xeon).", "r²SCAN single point with band energies, 2 runs (8 atoms, 50 k-points): 13 s (bands at 14 k-points) and 28 s (bands at 62 k-points) on 4 vCPUs (Intel Xeon).", "r²SCAN+SOC single point with band energies (8 atoms, 50 k-points, with a search for the band edges over many further k-points): 46 s on 16 vCPUs (Intel Xeon).", "Together these used 18 vCPU-minutes."]}}